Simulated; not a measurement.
{"formula": "Mg5PdZn4", "space_group": "P4/mmm", "property": "Bader charges", "method": {"name": "r²SCAN, with Bader's analysis of the density", "program": "our DFT code", "known_error": "In our tests on over 100 crystals, our DFT code's and VASP's mean charges of an element differed by 0.01 e in the median, and by about 0.3 e at most, in perchlorates, where our DFT code's match a calculation with all the electrons."}, "notes": ["Sites are numbered by element in the order of the structure's list, and are given only where an element's atoms differ by 0.05 e or more.", "A Bader charge is not an oxidation state: in a salt it's usually smaller, and in an alloy it also counts how the atoms share the space.", "Our own script averages the atoms' charges, and gives any maximum of the density on a bond between two like atoms of a non-metal or metalloid to those atoms.", "Electrons between the atoms, as in an electride, count as an atom's unless the density has a maximum there."], "values": {"mean_charges_e": {"Mg": 1.55, "Pd": -1.87, "Zn": -1.47}, "charges_of_unlike_sites_e": {"Zn1": -1.55, "Zn2": -1.4}, "mean_basin_volumes_Å3": {"Mg": 6.2, "Pd": 28.0, "Zn": 27.8}}, "structure": {"cell": {"a": 3.237, "c": 16.235}, "sites": [["Mg", "1a", 0, 0, 0], ["Mg", "2g", 0, 0, 0.2041], ["Mg", "2g", 0, 0, 0.408], ["Pd", "1d", 0.5, 0.5, 0.5], ["Zn", "2h", 0.5, 0.5, 0.1012], ["Zn", "2h", 0.5, 0.5, 0.3079]], "relaxed_in": "r²SCAN", "starting_structure": "a calculated one from the Alexandria database"}, "ground_state": {"method": "r²SCAN", "program": "our DFT code", "energy_above_hull_meV_per_atom": 56, "magnetic_order": "none"}, "run_times": {"this_property": ["Our DFT code, r²SCAN single point with Bader charges (10 atoms, 484 k-points): 20 s on 4 vCPUs (AMD EPYC)."]}}